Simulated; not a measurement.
{"series": "dissociative adsorption, as the crystal changes (reaction: BH₃(g) → BH₂* + H*; face: (001)-2×1; cover of the other sites: none; site: the two atoms of one dimer; strain: strained by −3.0% in its plane)", "what_changes": "the crystal", "about": "These values are gathered from the members' own records, and the series may have further members that aren't given here. A pair of members is compared in the methods that have both. The methods disagree on it if two put it in opposite orders, each by more than any stated margin, and it's otherwise too close to tell if one is within that margin. Signs are counted likewise. A percentage is null where the mean size is within the margin. Agreement between methods doesn't show that they're right.", "quantities": [{"quantity": "the barrier from the lowest earlier minimum on the surface to the saddle, in eV", "methods_and_checks": ["Plane-wave PAW DFT on slabs in the DFT code, with no zero-point terms. A learned potential proposed the structures, r²SCAN+rVV10 converged them, and any other method is a single point on those. This sort of step missed our check against measurements. Against 3 measured activation energies of hydrides' and HCl's sticking on Si(001) and Ge(001), with zero-point terms added and the lowest of our mechanisms for each, r²SCAN+rVV10 was off by 0.33 eV on average (98% of their mean size), and too low in each. On the same structures the error was 0.26 eV (77%) in HSE06-D3(BJ), 0.21 eV (62%) in rev-vdW-DF2, 0.19 eV (57%) in RPBE. An apparent activation energy of sticking is only a rough measure of the saddle's energy from the gas. RPBE has no dispersion term, so can put a state that dispersion binds, as it does a large adsorbed molecule, far too high. The methods' agreement is therefore also counted without it."], "members": [{"member": "Ge, at the two atoms of one dimer (bare Ge and bare Ge)", "note": "Its own record lists a doubt. In its lowest product a fragment is also bonded to a further atom of the surface, and other members may have missed such a form.", "r²SCAN+rVV10": 0.13, "HSE06-D3(BJ)": 0.14, "rev-vdW-DF2": 0.19, "RPBE": 0.2}, {"member": "Si, at the two atoms of one dimer (bare Si and bare Si)", "note": "Its own record lists a doubt. In its lowest product a fragment is also bonded to a further atom of the surface, and other members may have missed such a form.", "r²SCAN+rVV10": 0.08, "HSE06-D3(BJ)": 0.08, "rev-vdW-DF2": 0.07, "RPBE": 0.08}], "agreement": {"margin": 0.03, "all methods but RPBE": {"on_each_member's_sign": {"agree": 2, "disagree": 0}, "on_each_pair's_order": {"agree": 1, "disagree": 0}}, "all methods": {"on_each_member's_sign": {"agree": 2, "disagree": 0}, "on_each_pair's_order": {"agree": 1, "disagree": 0}}, "HSE06-D3(BJ) against r²SCAN+rVV10": {"on_each_member's_sign": {"agree": 2, "disagree": 0}, "on_each_pair's_order": {"agree": 1, "disagree": 0}, "mean_difference": 0.005, "mean_absolute_difference_as_percent_of_the_mean_size": 4.8, "mean_absolute_difference_in_changes_between_members_as_percent_of_their_mean_size": 20.0}, "rev-vdW-DF2 against r²SCAN+rVV10": {"on_each_member's_sign": {"agree": 2, "disagree": 0}, "on_each_pair's_order": {"agree": 1, "disagree": 0}, "mean_difference": 0.025, "mean_absolute_difference_as_percent_of_the_mean_size": 33.3, "mean_absolute_difference_in_changes_between_members_as_percent_of_their_mean_size": 140.0}, "RPBE against r²SCAN+rVV10": {"on_each_member's_sign": {"agree": 2, "disagree": 0}, "on_each_pair's_order": {"agree": 1, "disagree": 0}, "mean_difference": 0.035, "mean_absolute_difference_as_percent_of_the_mean_size": 33.3, "mean_absolute_difference_in_changes_between_members_as_percent_of_their_mean_size": 140.0}}}, {"quantity": "the largest rise on the whole way from the reactants to the products, any desorption included, in eV", "methods_and_checks": ["Plane-wave PAW DFT on slabs in the DFT code, with no zero-point terms. A learned potential proposed the structures, r²SCAN+rVV10 converged them, and any other method is a single point on those. This sort of step missed our check against measurements. Against 3 measured activation energies of hydrides' and HCl's sticking on Si(001) and Ge(001), with zero-point terms added and the lowest of our mechanisms for each, r²SCAN+rVV10 was off by 0.33 eV on average (98% of their mean size), and too low in each. On the same structures the error was 0.26 eV (77%) in HSE06-D3(BJ), 0.21 eV (62%) in rev-vdW-DF2, 0.19 eV (57%) in RPBE. An apparent activation energy of sticking is only a rough measure of the saddle's energy from the gas. RPBE has no dispersion term, so can put a state that dispersion binds, as it does a large adsorbed molecule, far too high. The methods' agreement is therefore also counted without it."], "members": [{"member": "Ge, at the two atoms of one dimer (bare Ge and bare Ge)", "note": "Its own record lists a doubt. In its lowest product a fragment is also bonded to a further atom of the surface, and other members may have missed such a form.", "r²SCAN+rVV10": 0.13, "HSE06-D3(BJ)": 0.14, "rev-vdW-DF2": 0.19, "RPBE": 0.2}, {"member": "Si, at the two atoms of one dimer (bare Si and bare Si)", "note": "Its own record lists a doubt. In its lowest product a fragment is also bonded to a further atom of the surface, and other members may have missed such a form.", "r²SCAN+rVV10": 0.08, "HSE06-D3(BJ)": 0.08, "rev-vdW-DF2": 0.07, "RPBE": 0.08}], "agreement": {"margin": 0.03, "all methods but RPBE": {"on_each_member's_sign": {"agree": 2, "disagree": 0}, "on_each_pair's_order": {"agree": 1, "disagree": 0}}, "all methods": {"on_each_member's_sign": {"agree": 2, "disagree": 0}, "on_each_pair's_order": {"agree": 1, "disagree": 0}}, "HSE06-D3(BJ) against r²SCAN+rVV10": {"on_each_member's_sign": {"agree": 2, "disagree": 0}, "on_each_pair's_order": {"agree": 1, "disagree": 0}, "mean_difference": 0.005, "mean_absolute_difference_as_percent_of_the_mean_size": 4.8, "mean_absolute_difference_in_changes_between_members_as_percent_of_their_mean_size": 20.0}, "rev-vdW-DF2 against r²SCAN+rVV10": {"on_each_member's_sign": {"agree": 2, "disagree": 0}, "on_each_pair's_order": {"agree": 1, "disagree": 0}, "mean_difference": 0.025, "mean_absolute_difference_as_percent_of_the_mean_size": 33.3, "mean_absolute_difference_in_changes_between_members_as_percent_of_their_mean_size": 140.0}, "RPBE against r²SCAN+rVV10": {"on_each_member's_sign": {"agree": 2, "disagree": 0}, "on_each_pair's_order": {"agree": 1, "disagree": 0}, "mean_difference": 0.035, "mean_absolute_difference_as_percent_of_the_mean_size": 33.3, "mean_absolute_difference_in_changes_between_members_as_percent_of_their_mean_size": 140.0}}}, {"quantity": "the saddle's energy from the gas, in eV", "methods_and_checks": ["Plane-wave PAW DFT on slabs in the DFT code, with no zero-point terms. A learned potential proposed the structures, r²SCAN+rVV10 converged them, and any other method is a single point on those. This sort of step missed our check against measurements. Against 3 measured activation energies of hydrides' and HCl's sticking on Si(001) and Ge(001), with zero-point terms added and the lowest of our mechanisms for each, r²SCAN+rVV10 was off by 0.33 eV on average (98% of their mean size), and too low in each. On the same structures the error was 0.26 eV (77%) in HSE06-D3(BJ), 0.21 eV (62%) in rev-vdW-DF2, 0.19 eV (57%) in RPBE. An apparent activation energy of sticking is only a rough measure of the saddle's energy from the gas. RPBE has no dispersion term, so can put a state that dispersion binds, as it does a large adsorbed molecule, far too high. The methods' agreement is therefore also counted without it."], "members": [{"member": "Ge, at the two atoms of one dimer (bare Ge and bare Ge)", "note": "Its own record lists a doubt. In its lowest product a fragment is also bonded to a further atom of the surface, and other members may have missed such a form.", "r²SCAN+rVV10": -1.31, "HSE06-D3(BJ)": -1.28, "rev-vdW-DF2": -0.97, "RPBE": -0.64}, {"member": "Si, at the two atoms of one dimer (bare Si and bare Si)", "note": "Its own record lists a doubt. In its lowest product a fragment is also bonded to a further atom of the surface, and other members may have missed such a form.", "r²SCAN+rVV10": -2.04, "HSE06-D3(BJ)": -1.99, "rev-vdW-DF2": -1.82, "RPBE": -1.47}], "agreement": {"margin": 0.03, "all methods but RPBE": {"on_each_member's_sign": {"agree": 2, "disagree": 0}, "on_each_pair's_order": {"agree": 1, "disagree": 0}}, "all methods": {"on_each_member's_sign": {"agree": 2, "disagree": 0}, "on_each_pair's_order": {"agree": 1, "disagree": 0}}, "HSE06-D3(BJ) against r²SCAN+rVV10": {"on_each_member's_sign": {"agree": 2, "disagree": 0}, "on_each_pair's_order": {"agree": 1, "disagree": 0}, "mean_difference": 0.04, "mean_absolute_difference_as_percent_of_the_mean_size": 2.4, "mean_absolute_difference_in_changes_between_members_as_percent_of_their_mean_size": 2.7}, "rev-vdW-DF2 against r²SCAN+rVV10": {"on_each_member's_sign": {"agree": 2, "disagree": 0}, "on_each_pair's_order": {"agree": 1, "disagree": 0}, "mean_difference": 0.28, "mean_absolute_difference_as_percent_of_the_mean_size": 16.7, "mean_absolute_difference_in_changes_between_members_as_percent_of_their_mean_size": 16.4}, "RPBE against r²SCAN+rVV10": {"on_each_member's_sign": {"agree": 2, "disagree": 0}, "on_each_pair's_order": {"agree": 1, "disagree": 0}, "mean_difference": 0.62, "mean_absolute_difference_as_percent_of_the_mean_size": 37.0, "mean_absolute_difference_in_changes_between_members_as_percent_of_their_mean_size": 13.7}}}, {"quantity": "the adsorption energy, in eV", "methods_and_checks": ["Plane-wave PAW DFT on slabs in the DFT code, with no zero-point terms. A learned potential proposed the structures, r²SCAN+rVV10 converged them, and any other method is a single point on those. This sort of step missed our check against measurements. Against 3 measured activation energies of hydrides' and HCl's sticking on Si(001) and Ge(001), with zero-point terms added and the lowest of our mechanisms for each, r²SCAN+rVV10 was off by 0.33 eV on average (98% of their mean size), and too low in each. On the same structures the error was 0.26 eV (77%) in HSE06-D3(BJ), 0.21 eV (62%) in rev-vdW-DF2, 0.19 eV (57%) in RPBE. An apparent activation energy of sticking is only a rough measure of the saddle's energy from the gas. RPBE has no dispersion term, so can put a state that dispersion binds, as it does a large adsorbed molecule, far too high. The methods' agreement is therefore also counted without it."], "members": [{"member": "Ge, at the two atoms of one dimer (bare Ge and bare Ge)", "note": "Its own record lists a doubt. In its lowest product a fragment is also bonded to a further atom of the surface, and other members may have missed such a form.", "r²SCAN+rVV10": -1.44, "HSE06-D3(BJ)": -1.42, "rev-vdW-DF2": -1.16, "RPBE": -0.84}, {"member": "Si, at the two atoms of one dimer (bare Si and bare Si)", "note": "Its own record lists a doubt. In its lowest product a fragment is also bonded to a further atom of the surface, and other members may have missed such a form.", "r²SCAN+rVV10": -2.12, "HSE06-D3(BJ)": -2.07, "rev-vdW-DF2": -1.89, "RPBE": -1.55}], "agreement": {"margin": 0.03, "all methods but RPBE": {"on_each_member's_sign": {"agree": 2, "disagree": 0}, "on_each_pair's_order": {"agree": 1, "disagree": 0}}, "all methods": {"on_each_member's_sign": {"agree": 2, "disagree": 0}, "on_each_pair's_order": {"agree": 1, "disagree": 0}}, "HSE06-D3(BJ) against r²SCAN+rVV10": {"on_each_member's_sign": {"agree": 2, "disagree": 0}, "on_each_pair's_order": {"agree": 1, "disagree": 0}, "mean_difference": 0.035, "mean_absolute_difference_as_percent_of_the_mean_size": 2.0, "mean_absolute_difference_in_changes_between_members_as_percent_of_their_mean_size": 4.4}, "rev-vdW-DF2 against r²SCAN+rVV10": {"on_each_member's_sign": {"agree": 2, "disagree": 0}, "on_each_pair's_order": {"agree": 1, "disagree": 0}, "mean_difference": 0.255, "mean_absolute_difference_as_percent_of_the_mean_size": 14.3, "mean_absolute_difference_in_changes_between_members_as_percent_of_their_mean_size": 7.4}, "RPBE against r²SCAN+rVV10": {"on_each_member's_sign": {"agree": 2, "disagree": 0}, "on_each_pair's_order": {"agree": 1, "disagree": 0}, "mean_difference": 0.585, "mean_absolute_difference_as_percent_of_the_mean_size": 32.9, "mean_absolute_difference_in_changes_between_members_as_percent_of_their_mean_size": 4.4}}}, {"quantity": "the reaction energy, in eV", "methods_and_checks": ["Plane-wave PAW DFT on slabs in the DFT code, with no zero-point terms. A learned potential proposed the structures, r²SCAN+rVV10 converged them, and any other method is a single point on those. This sort of step missed our check against measurements. Against 3 measured activation energies of hydrides' and HCl's sticking on Si(001) and Ge(001), with zero-point terms added and the lowest of our mechanisms for each, r²SCAN+rVV10 was off by 0.33 eV on average (98% of their mean size), and too low in each. On the same structures the error was 0.26 eV (77%) in HSE06-D3(BJ), 0.21 eV (62%) in rev-vdW-DF2, 0.19 eV (57%) in RPBE. An apparent activation energy of sticking is only a rough measure of the saddle's energy from the gas. RPBE has no dispersion term, so can put a state that dispersion binds, as it does a large adsorbed molecule, far too high. The methods' agreement is therefore also counted without it."], "members": [{"member": "Ge, at the two atoms of one dimer (bare Ge and bare Ge)", "note": "Its own record lists a doubt. In its lowest product a fragment is also bonded to a further atom of the surface, and other members may have missed such a form.", "r²SCAN+rVV10": -1.66, "HSE06-D3(BJ)": -1.63, "rev-vdW-DF2": -1.33, "RPBE": -0.93}, {"member": "Si, at the two atoms of one dimer (bare Si and bare Si)", "note": "Its own record lists a doubt. In its lowest product a fragment is also bonded to a further atom of the surface, and other members may have missed such a form.", "r²SCAN+rVV10": -2.5, "HSE06-D3(BJ)": -2.43, "rev-vdW-DF2": -2.25, "RPBE": -1.82}], "agreement": {"margin": 0.03, "all methods but RPBE": {"on_each_member's_sign": {"agree": 2, "disagree": 0}, "on_each_pair's_order": {"agree": 1, "disagree": 0}}, "all methods": {"on_each_member's_sign": {"agree": 2, "disagree": 0}, "on_each_pair's_order": {"agree": 1, "disagree": 0}}, "HSE06-D3(BJ) against r²SCAN+rVV10": {"on_each_member's_sign": {"agree": 2, "disagree": 0}, "on_each_pair's_order": {"agree": 1, "disagree": 0}, "mean_difference": 0.05, "mean_absolute_difference_as_percent_of_the_mean_size": 2.4, "mean_absolute_difference_in_changes_between_members_as_percent_of_their_mean_size": 4.8}, "rev-vdW-DF2 against r²SCAN+rVV10": {"on_each_member's_sign": {"agree": 2, "disagree": 0}, "on_each_pair's_order": {"agree": 1, "disagree": 0}, "mean_difference": 0.29, "mean_absolute_difference_as_percent_of_the_mean_size": 13.9, "mean_absolute_difference_in_changes_between_members_as_percent_of_their_mean_size": 9.5}, "RPBE against r²SCAN+rVV10": {"on_each_member's_sign": {"agree": 2, "disagree": 0}, "on_each_pair's_order": {"agree": 1, "disagree": 0}, "mean_difference": 0.705, "mean_absolute_difference_as_percent_of_the_mean_size": 33.9, "mean_absolute_difference_in_changes_between_members_as_percent_of_their_mean_size": 6.0}}}]}